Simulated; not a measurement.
{"formula": "Li8Nb2O9", "space_group": "P-1", "property": "dielectric response", "method": {"name": "r²SCAN perturbation theory, at 0 K", "program": "dft", "known_error": "In our tests against measurements, in r²SCAN, electronic permittivities under 5, in transition metals' compounds, were typically 10% off (4 crystals), and static ones under 20 were 4% off (85, mostly measured at room temperature)."}, "notes": ["The indices and the reflectance, at normal incidence, hold well below the gap and above the vibrations, and the polarisability is by Clausius and Mossotti's relation. A single permittivity is a mean over directions, and the single index and the reflectance follow from the mean electronic permittivity. The principal indices are listed lowest first, and the birefringence is their spread.", "Tensors have x along a and y in the plane of a and b, and a Born tensor is that of the atom at its site's listed position, with a row for each direction of the field. An element's sites are numbered in the structure's order.", "The listed frequencies are harmonic, at Γ and transverse, with each degenerate set given once. Stability away from Γ wasn't calculated.", "The remaining notes are on the crystal's structure and ground state.", "In a wide-gap oxide of Ti, V, Nb, Ta, Mo or W, the gap in r²SCAN is typically 0 to 15% below the measured edge of absorption, by our tests."], "structure": {"cell": {"a": 5.845, "b": 8.763, "c": 15.144, "alpha": 87.15, "beta": 79.16, "gamma": 70.65}, "sites": [["Li", "2i", 0.0216, 0.1257, 0.0429], ["Li", "2i", 0.0672, 0.6216, 0.462], ["Li", "2i", 0.0913, 0.8776, 0.7368], ["Li", "2i", 0.0957, 0.4083, 0.1429], ["Li", "2i", 0.1705, 0.6239, 0.2383], ["Li", "2i", 0.1751, 0.8702, 0.5372], ["Li", "2i", 0.2056, 0.3732, 0.9605], ["Li", "2i", 0.2445, 0.909, 0.3459], ["Li", "2i", 0.2856, 0.6274, 0.0498], ["Li", "2i", 0.2897, 0.3758, 0.7625], ["Li", "2i", 0.3297, 0.1289, 0.4456], ["Li", "2i", 0.3684, 0.8394, 0.1599], ["Li", "2i", 0.416, 0.3789, 0.5235], ["Li", "2i", 0.4395, 0.8771, 0.9781], ["Li", "2i", 0.4496, 0.1246, 0.261], ["Li", "2i", 0.4741, 0.6589, 0.6483], ["Nb", "2i", 0.0065, 0.3735, 0.3498], ["Nb", "2i", 0.1413, 0.1245, 0.8565], ["Nb", "2i", 0.2426, 0.1274, 0.6385], ["Nb", "2i", 0.3924, 0.6237, 0.8553], ["O", "2i", 0.0229, 0.3555, 0.8567], ["O", "2i", 0.0367, 0.1369, 0.5546], ["O", "2i", 0.0422, 0.8739, 0.2523], ["O", "2i", 0.1005, 0.6342, 0.9404], ["O", "2i", 0.1034, 0.3764, 0.6574], ["O", "2i", 0.1302, 0.1431, 0.3436], ["O", "2i", 0.1462, 0.8877, 0.0629], ["O", "2i", 0.193, 0.6235, 0.7494], ["O", "2i", 0.2053, 0.3842, 0.4365], ["O", "2i", 0.2638, 0.8731, 0.8429], ["O", "2i", 0.2775, 0.6142, 0.5593], ["O", "2i", 0.3094, 0.3725, 0.2471], ["O", "2i", 0.3401, 0.113, 0.9437], ["O", "2i", 0.359, 0.8961, 0.643], ["O", "2i", 0.4217, 0.364, 0.0563], ["O", "2i", 0.4238, 0.1251, 0.7506], ["O", "2i", 0.4747, 0.8575, 0.441], ["O", "2i", 0.4882, 0.6059, 0.1558]], "relaxed_in": "r²SCAN", "starting_structure": "a calculated one from the Materials Project"}, "values": {"static_permittivity": 19.8, "electronic_permittivity": 3.66, "ionic_permittivity": 16.1, "refractive_index": 1.91, "principal_refractive_indices": [1.885, 1.915, 1.941], "birefringence": 0.057, "reflectance_below_the_gap": 0.098, "electronic_polarisability_Å3_per_formula_unit": 20.2, "static_permittivity_tensor": [[19.7, 0.1, -1.7], [0.1, 20.1, 0], [-1.7, 0, 19.5]], "electronic_permittivity_tensor": [[3.55, -0.02, -0.01], [-0.02, 3.77, 0], [-0.01, 0, 3.66]], "born_charges_e": [{"site": "Li1", "mean": 0.98, "tensor": [[0.66, 0, -0.19], [0, 1.01, 0], [-0.11, 0.03, 1.27]]}, {"site": "Li2", "mean": 0.99, "tensor": [[0.67, -0.02, 0.18], [0, 1.01, 0], [0.1, -0.02, 1.28]]}, {"site": "Li3", "mean": 0.92, "tensor": [[0.9, 0.22, 0.13], [0.37, 1.05, -0.04], [0.11, 0.02, 0.81]]}, {"site": "Li4", "mean": 1.05, "tensor": [[1.27, 0.02, 0.03], [0.01, 1.04, -0.01], [-0.02, -0.06, 0.83]]}, {"site": "Li5", "mean": 0.91, "tensor": [[0.89, -0.19, -0.13], [-0.36, 1.04, -0.04], [-0.12, -0.01, 0.82]]}, {"site": "Li6", "mean": 1.22, "tensor": [[1.29, 0.29, -0.01], [0.29, 1.05, -0.03], [0.01, -0.01, 1.32]]}, {"site": "Li7", "mean": 1.22, "tensor": [[1.27, 0.3, 0], [0.29, 1.06, 0.04], [0.02, -0.01, 1.33]]}, {"site": "Li8", "mean": 1.17, "tensor": [[1.57, 0.01, 0.01], [0.01, 1.08, 0.02], [-0.02, 0.08, 0.85]]}, {"site": "Li9", "mean": 1.03, "tensor": [[0.78, -0.3, -0.02], [-0.33, 1.01, -0.01], [-0.02, -0.04, 1.31]]}, {"site": "Li10", "mean": 0.93, "tensor": [[0.92, 0.16, 0.14], [0.37, 1.05, -0.03], [0.13, -0.06, 0.82]]}, {"site": "Li11", "mean": 1.02, "tensor": [[0.78, -0.3, 0.01], [-0.34, 1.01, -0.02], [-0.01, 0, 1.28]]}, {"site": "Li12", "mean": 1.16, "tensor": [[1.56, 0, 0.02], [0, 1.08, 0.04], [-0.02, 0.09, 0.82]]}, {"site": "Li13", "mean": 1.19, "tensor": [[1.22, 0.02, -0.16], [0, 1.07, 0.05], [-0.1, 0.02, 1.29]]}, {"site": "Li14", "mean": 1.19, "tensor": [[1.24, -0.01, 0.14], [0, 1.07, -0.03], [0.1, 0.01, 1.26]]}, {"site": "Li15", "mean": 0.92, "tensor": [[0.9, -0.18, -0.13], [-0.36, 1.04, -0.04], [-0.11, 0.01, 0.82]]}, {"site": "Li16", "mean": 1.04, "tensor": [[1.29, 0.01, -0.04], [0, 1.04, -0.02], [0.02, -0.06, 0.81]]}, {"site": "Nb1", "mean": 6.3, "tensor": [[6.32, -0.08, 0.07], [0.02, 6.49, 0.05], [0.09, 0.14, 6.09]]}, {"site": "Nb2", "mean": 5.6, "tensor": [[4.54, -0.04, -0.09], [0.02, 6.35, -0.07], [-0.06, -0.14, 5.9]]}, {"site": "Nb3", "mean": 5.48, "tensor": [[4.42, -0.11, -0.07], [-0.14, 6.32, -0.06], [-0.05, -0.16, 5.69]]}, {"site": "Nb4", "mean": 6.16, "tensor": [[6.22, -0.08, -0.02], [-0.17, 6.36, 0.1], [-0.06, 0.15, 5.91]]}, {"site": "O1", "mean": -2.06, "tensor": [[-1.34, 0.07, 0.06], [0.04, -3.38, 0.04], [0.02, 0.08, -1.46]]}, {"site": "O2", "mean": -2.09, "tensor": [[-2.35, 0.03, -0.9], [-0.04, -1.49, 0.15], [-1.0, 0.12, -2.44]]}, {"site": "O3", "mean": -2.28, "tensor": [[-2.23, 0, 0.03], [-0.01, -1.65, 0.06], [0.02, -0.03, -2.95]]}, {"site": "O4", "mean": -2.18, "tensor": [[-2.55, 0.05, 0.85], [-0.08, -1.51, -0.13], [0.94, -0.1, -2.49]]}, {"site": "O5", "mean": -2.58, "tensor": [[-1.11, 0.01, -0.03], [-0.03, -5.08, -0.09], [-0.01, -0.1, -1.56]]}, {"site": "O6", "mean": -2.14, "tensor": [[-1.62, 0.08, -0.05], [0.07, -3.42, -0.15], [-0.01, -0.08, -1.39]]}, {"site": "O7", "mean": -2.1, "tensor": [[-2.31, -0.02, 0.9], [0.09, -1.57, 0.06], [1.0, 0.11, -2.42]]}, {"site": "O8", "mean": -2.57, "tensor": [[-3.21, -0.09, -1.78], [-0.3, -1.55, 0.05], [-1.56, 0.1, -2.94]]}, {"site": "O9", "mean": -2.18, "tensor": [[-2.4, -0.02, -0.84], [0.14, -1.57, -0.01], [-0.96, -0.09, -2.57]]}, {"site": "O10", "mean": -2.58, "tensor": [[-1.14, 0.02, 0.05], [0.01, -5.03, 0.07], [0.02, -0.06, -1.56]]}, {"site": "O11", "mean": -2.25, "tensor": [[-2.63, 0.05, 0.88], [-0.12, -1.51, -0.05], [0.96, -0.11, -2.61]]}, {"site": "O12", "mean": -2.56, "tensor": [[-3.19, 0.1, 1.74], [0.3, -1.56, 0.06], [1.55, 0.1, -2.92]]}, {"site": "O13", "mean": -2.18, "tensor": [[-2.51, 0.03, -0.92], [-0.06, -1.51, 0.09], [-1.01, 0.11, -2.52]]}, {"site": "O14", "mean": -2.06, "tensor": [[-1.33, 0.07, 0.08], [0.05, -3.38, 0.14], [0, 0.08, -1.46]]}, {"site": "O15", "mean": -2.17, "tensor": [[-2.49, -0.05, -0.86], [0.14, -1.48, 0.05], [-0.95, -0.09, -2.56]]}, {"site": "O16", "mean": -2.27, "tensor": [[-2.23, 0, 0.1], [0.01, -1.62, 0.03], [0.12, -0.03, -2.96]]}, {"site": "O17", "mean": -2.11, "tensor": [[-2.47, -0.06, 0.89], [0.1, -1.5, -0.03], [1.0, 0.15, -2.34]]}, {"site": "O18", "mean": -2.13, "tensor": [[-1.61, 0.03, -0.07], [0.02, -3.4, -0.27], [0, -0.11, -1.4]]}], "infrared_active_frequencies_cm-1": [80, 111, 125, 128, 142, 160, 162, 169, 177, 183, 185, 189, 197, 208, 211, 219, 221, 227, 229, 234, 241, 243, 254, 255, 258, 263, 264, 271, 275, 279, 281, 285, 290, 292, 298, 305, 308, 310, 313, 316, 321, 328, 336, 338, 339, 341, 347, 348, 356, 359, 362, 364, 366, 369, 372, 377, 383, 385, 388, 390, 394, 398, 403, 408, 409, 412, 414, 420, 425, 428, 429, 435, 440, 442, 446, 448, 454, 458, 461, 467, 477, 480, 483, 488, 495, 497, 501, 506, 516, 520, 521, 526, 531, 534, 538, 556, 589, 600, 608, 633, 644, 667, 674, 698, 709, 726, 730, 780, 801, 809, 827], "permittivity_that_each_adds": [0.03, 0.07, 0.64, 0.17, 0.13, 0.49, 0.12, 0.12, 0.26, 0.04, 0.15, 0.03, 0.07, 1.22, 0.22, 0.7, 0.07, 1.59, 0.28, 0.23, 0.75, 0.95, 0.16, 0.57, 0.16, 0.38, 0.62, 0.03, 0.15, 0.07, 0.02, 0.06, 0.04, 0.06, 0.3, 0.04, 0.19, 0.08, 0.11, 0.09, 0.11, 0.07, 0.01, 0.11, 0.15, 0.07, 0.35, 0.24, 0.07, 0.05, 0.1, 0.28, 0.03, 0.01, 0.09, 0.0, 0.02, 0.16, 0.04, 0.01, 0.02, 0.01, 0.1, 0.04, 0.01, 0.07, 0.02, 0.28, 0.14, 0.08, 0.03, 0.05, 0.02, 0.01, 0.05, 0.02, 0.04, 0.04, 0.13, 0.03, 0.04, 0.0, 0.15, 0.05, 0.0, 0.02, 0.0, 0.02, 0.01, 0.03, 0.05, 0.07, 0.14, 0.05, 0.07, 0.02, 0.24, 0.03, 0.22, 0.05, 0.01, 0.0, 0.12, 0.01, 0.01, 0.01, 0.01, 0.02, 0.0, 0.0, 0.0], "other_optical_frequencies_cm-1": [73, 92, 109, 122, 124, 132, 146, 153, 166, 169, 173, 175, 180, 188, 197, 206, 210, 217, 228, 237, 238, 244, 251, 253, 257, 265, 266, 270, 276, 278, 280, 284, 286, 291, 300, 301, 306, 308, 311, 315, 318, 319, 325, 333, 334, 337, 339, 345, 350, 352, 355, 357, 364, 368, 371, 373, 376, 379, 384, 388, 389, 392, 394, 397, 403, 405, 408, 416, 418, 422, 423, 428, 429, 437, 443, 444, 445, 450, 451, 458, 461, 463, 468, 473, 477, 484, 488, 491, 497, 502, 506, 511, 516, 520, 524, 530, 535, 538, 556, 603, 610, 627, 647, 662, 670, 690, 705, 724, 726, 744, 793, 797, 804, 821], "highest_polar_longitudinal_frequency_cm-1": 830}, "ground_state": {"method": "r²SCAN", "program": "dft", "energy_above_hull_meV_per_atom": 0, "magnetic_order": "none"}, "notes_on_the_results": {"notes": ["Of the 16.1 that the ions add to the mean permittivity, 1.59 comes from the vibration at 227 cm⁻¹ (kinetic energy 49% O, 29% Li and 22% Nb). The lowest vibration that adds 0.1 or more is at 125 cm⁻¹ (71% Nb and 21% O), and adds 0.64. The polar vibrations' mean frequency, weighted by what each adds and taken over inverse squares, is 233 cm⁻¹.", "The lowest optical vibration's kinetic energy is 53% Nb, 37% O and 10% Li, and the highest one's 86% O.", "The structure's symmetry forbids piezoelectricity."]}, "run_times": {"this_property": ["r²SCAN DFPT Γ-point phonons, permittivity and Born charges with their ground state (76 atoms, 16 k-points, further k-points of its own for the field's response): 13 s on one H100 GPU."]}}